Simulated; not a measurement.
{"formula": "U2Os2Zn", "space_group": "Immm", "property": "magnetic ground state among collinear orders", "method": {"name": "r²SCAN", "program": "dft", "known_error": "On compounds of Ce, Yb and the actinides in our tests, it told rightly whether a magnet has a net moment or is an antiferromagnet in 29 of 41, and gave moments to 30 of 43 that have no magnetic order. Its competing phases and elements may have used any of our builds. Put on one zero, their energies agreed within 0.13 meV per atom in nine of ten, but about one magnetic run in fifty ended in another state."}, "notes": ["The moments are spins alone, and a site's is that within a sphere whose radius is about 0.4 of its atom's shortest bond.", "The values with spin–orbit coupling rest on a further run, with no atom moved and the spins started along c. All the others leave it out. A small change in an actinide's spin doesn't show that the coupling matters little.", "The polarisation is averaged over about 0.1 eV.", "A partly filled 5f shell has several states in r²SCAN, and a calculation can end in one that is up to 0.1 eV per atom above the lowest, with another gap and another ranking of the magnetic orders. In our tests, r²SCAN's volumes for metals with moments on uranium ran from 4% too small to 7% too large.", "The moments on uranium are the spins alone, without the orbital moment, which opposes the spin and is usually as large or larger. The real moments on uranium, and their order, may be quite different, and in many such metals they vanish.", "The fillings of the 5f orbitals in these states weren't compared, so some of the difference between them may not be a coupling of the spins.", "DFT can miss strong correlation in the 5f bands of uranium, so the real states at the Fermi level may be quite different.", "r²SCAN can give a metal moments that are too large, or that the real one lacks, and can choose the wrong order."], "caution": "Some of these results are doubtful; see the notes after them.", "values": {"magnetic_order": "ferromagnetic", "kind_of_order_is_decided_in_this_method": true, "net_moment_μB_per_formula_unit": 2.64, "magnetisation_T": 0.33, "site_moments_μB": {"U": 1.34, "Os": -0.3}, "spin_polarisation_at_fermi_level_percent": 58, "with_spin_orbit": {"sizes_of_spin_moments_μB": {"U": 1.0, "Os": 0.21}, "net_spin_moment_μB_per_formula_unit": 2.05}, "without_it_on_the_same_k_points": {"sizes_of_spin_moments_μB": {"U": 1.34, "Os": 0.3}, "net_spin_moment_μB_per_formula_unit": 2.66}, "list_of_orders": [{"order": "parallel spins", "energy_meV_per_magnetic_atom": 0}, {"order": "spins opposed in none of the U–U pairs at 2.70 Å, half at 3.76 Å and all at 5.75 Å", "energy_meV_per_magnetic_atom": 24}, {"order": "spins opposed in none of the U–U pairs at 2.70 Å, half at 3.76 Å and none at 5.75 Å", "energy_meV_per_magnetic_atom": 30}, {"order": "spins opposed in all of the U–U pairs at 2.70 Å, half at 3.76 Å and none at 5.75 Å", "energy_meV_per_magnetic_atom": 43}]}, "structure": {"cell": {"a": 4.432, "b": 5.754, "c": 7.389}, "sites": [["U", "4i", 0, 0, 0.3172], ["Os", "4g", 0, 0.2483, 0], ["Zn", "2b", 0, 0.5, 0.5]], "relaxed_in": "r²SCAN", "starting_structure": "a calculated one from the Alexandria database"}, "ground_state": {"method": "r²SCAN", "program": "dft", "energy_above_hull_meV_per_atom": 0}, "notes_on_the_results": {"notes": ["By their coarse meshes of k-points, the list's energies can be several meV off.", "The opposed moments on Os are too small to count in the order's name, and over 0.5 μB they would make it ferrimagnetic.", "This is the lowest state found from 13 collinear starts. The list's distances and energies, per U, are from rougher runs with fewer k-points, on the structure relaxed from parallel spins. With the two compared states relaxed and with the full k-points, the best other state lies 23 meV per U higher. The list leaves out further states, from +45 up."]}}